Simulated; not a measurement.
{"formula": "MoOI2", "space_group": "C2/m", "property": "electric field gradients and quadrupole couplings", "method": {"name": "r²SCAN+U+rVV10 (U = 2.7 eV on Mo)", "program": "dft", "known_error": "In our tests on 74 crystals, none a known magnet or with a U, 83 quadrupole couplings lay typically 10% from the measured ones, but small ones can be far off, and in four salts with nearly degenerate d orbitals Fe's Mössbauer splittings were mostly 1.6 to 3 times too large."}, "notes": ["The gradients are for atoms at rest. Vzz is the tensor's principal value of largest size. A coupling is the size of eQVzz/h, for the isotope's tabulated quadrupole moment Q (Stone, IAEA, INDC(NDS)-0833, 2021). A site's number counts its element's sites in the structure's order.", "Spin–orbit coupling is left out, which can move the gradients at and beside I. In our tests it moved some heavy elements' by next to nothing, and Bi's in Bi₂Se₃ by over half.", "The gradients are those of the magnetic state, whose order, uneven filling of the orbitals or slight distortion can give a site a gradient or an asymmetry that the structure's symmetry forbids. Where it makes a site's atoms differ, the largest is given. An NQR line leaves out the hyperfine field of that order, which would split it.", "The remaining notes are on the crystal's structure and ground state.", "r²SCAN+U+rVV10 can choose the wrong magnetic order, or give one to a crystal that really has none."], "caution": "Some of these results are doubtful; see the notes after them.", "structure": {"cell": {"a": 14.573, "b": 3.841, "c": 8.025, "beta": 106}, "sites": [["Mo", "4i", 0.0003, 0, 0.2538], ["O", "4i", 0.4996, 0, 0.7459], ["I", "4i", 0.1405, 0, 0.0696], ["I", "4i", 0.1443, 0, 0.5729]], "relaxed_in": "r²SCAN+U+rVV10 (U = 2.7 eV on Mo)", "starting_structure": "a calculated one from the Open Quantum Materials Database"}, "values": {"sites": {"Mo": {"Vzz_1e21_V_per_m2": -25.4, "asymmetry": 0.07, "isotope": "95Mo", "quadrupole_coupling_size_MHz": 13.5, "highest_NQR_line_MHz": 4.06}, "O": {"Vzz_1e21_V_per_m2": 1.22, "asymmetry": 0.46, "isotope": "17O", "quadrupole_coupling_size_MHz": 0.757, "highest_NQR_line_MHz": 0.219}, "I1": {"Vzz_1e21_V_per_m2": -51.2, "asymmetry": 0.17, "Vzz_axis": "along b", "isotope": "127I", "quadrupole_coupling_size_MHz": 852, "highest_NQR_line_MHz": 254}, "I2": {"Vzz_1e21_V_per_m2": -49.7, "asymmetry": 0.11, "Vzz_axis": "along b", "isotope": "127I", "quadrupole_coupling_size_MHz": 827, "highest_NQR_line_MHz": 248}}}, "ground_state": {"method": "r²SCAN+U+rVV10", "program": "dft", "energy_above_hull_meV_per_atom": 163, "magnetic_order": "antiferromagnetic"}, "notes_on_the_results": {"notes": ["By Löwdin's projections, I1's p orbital along the axis of Vzz holds 1.93 electrons, and the two across it 1.64 each on average; I2's p orbital along the axis of Vzz holds 1.93 electrons, and the two across it 1.64 each on average. These counts move charge from anions to cations, so they compare only between sites with like neighbours, and to about 0.03 electron. In our tests such counts followed large changes of a gradient, but not always those of about 10%.", "At Mo and O, a coarser mesh of k-points may change the gradient by up to a quarter, or by 0.04 × 10²¹ V/m² where it is small.", "The remaining notes are on the crystal's structure and ground state.", "The electrons with a U may settle in several states, and this is the lowest that a search found in this cell.", "A U works against bonds between atoms of Mo or W, and favours moments in their place. In this crystal, atoms of Mo or W have moments, and their polyhedra share edges or faces. Not all such neighbours really bond. But if these do, their moments, their couplings and the gap may be false, and a form with shorter bonds may be more stable. An oxide may also seem much more stable than it is: of 36 with such moments, the U lowered the energy above the hull in 28, and by over 100 meV per atom in 11.", "The crystal comes out as a metal with its U, which suits insulators: a U favours moments, and an order of charges or orbitals that would open a gap can be missed."]}, "run_times": {"this_property": ["r²SCAN+U+rVV10 single point with electric field gradients, 2 runs (16 atoms, spin-polarised): 2.2 min (480 k-points) and 2.4 min (225 k-points) on 16 vCPUs (Intel Xeon).", "r²SCAN+U+rVV10 single point (16 atoms, 300 k-points, spin-polarised): 5.3 min on 16 vCPUs (Intel Xeon).", "Together these used 2.7 vCPU-hours."]}}